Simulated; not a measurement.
{"formula": "La3Ga2", "space_group": "P4/mbm", "property": "plasma frequency and Fermi velocity", "method": {"name": "r²SCAN", "program": "The DFT code and BoltzTraP2 26.3.1", "known_error": "In our tests on 28 metals, its plasma frequencies missed the measured ones by 13% in the median and were mostly too high, most of all in the magnets Fe and FeSn, at 1.7 and 2.6 times the measured."}, "notes": ["BoltzTraP2 interpolated the bands from 476 irreducible k-points. The sums over the Fermi surface are at 300 K, without spin–orbit coupling. The plasma frequency is Drude's, unscreened. All electrons are taken to have one mean free path λ, which isn't calculated. Correlations that make electrons heavier are left out."], "caution": "The crystal's structure or ground state is in some doubt; see the notes after the results.", "structure": {"cell": {"a": 7.966, "c": 4.71}, "sites": [["La", "2a", 0, 0, 0], ["La", "4h", 0.1729, 0.6729, 0.5], ["Ga", "4g", 0.3856, 0.8856, 0]], "relaxed_in": "r²SCAN", "starting_structure": "a calculated one from the Alexandria database"}, "values": {"plasma_frequency_eV": 3.0, "rms_fermi_velocity_1e5_m_per_s": 3.36, "resistivity_times_mean_free_path_1e-16_ohm_m2": 19.9, "lowest_plasma_frequency_eV": 2.33, "highest_plasma_frequency_eV": 3.28, "resistivity_times_mean_free_path_along_best_axis_1e-16_ohm_m2": 16.8, "resistivity_times_mean_free_path_along_worst_axis_1e-16_ohm_m2": 31.5}, "ground_state": {"method": "r²SCAN", "program": "dft", "energy_above_hull_meV_per_atom": 25, "magnetic_order": "none"}, "notes_on_the_results": {"notes": ["The plasma frequency is 3.28 eV in the ab plane and 2.33 along c, with a root mean square of 3.00. On their own k-mesh, these sums have 0.91 states per eV and atom at the Fermi level.", "The resistivity times λ is 16.8 × 10⁻¹⁶ Ω m² in the ab plane and 31.5 along c, with a harmonic mean of 19.9.", "The remaining notes are on the crystal's structure and ground state.", "Another structure of this formula, one built by analogy with a form of Eu₃Ga₂, in space group C2/c, lies 24 meV per atom below the crystal."]}, "run_times": {"this_property": ["r²SCAN single point with band energies (10 atoms, 160 k-points, bands at 36 k-points): 31 s on 4 vCPUs (Intel Xeon).", "r²SCAN single point with band energies, 6 runs (10 atoms, 160 k-points): from 8 s (bands at 80 k-points) to 43 s (bands at 320 k-points) on 16 vCPUs, summing to 1.9 min.", "BoltzTraP2, band interpolation and Boltzmann transport, 4 runs (10 atoms, 9 bands): from 5 s (36 irreducible k-points) to 6 s (190 irreducible k-points) on 4 vCPUs (AMD EPYC), summing to 21 s.", "Together these used 34 vCPU-minutes."]}}